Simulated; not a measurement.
{"fragment": "TiF4", "formula": "TiF4", "face": "Ti₅Si₃(0001)", "about": "Part of a network of reactions for the thermal atomic layer deposition of Ti5Si3 on itself. The slab was cut from the crystal at rev-vdW-DF2's lattice (a = 7.444, c = 5.105 Å), and is 7.7 Å thick, with its lowest 53% of atoms held and Si and Ti outermost. In rev-vdW-DF2 it had the lowest surface energy of 13 endings of 3 low-index faces that aren't polar, each in its smallest cell, at chemical potentials midway between those of the film's equilibria with its two neighbouring solids. It's a magnet in rev-vdW-DF2, with up to 0.3 μB on an atom, and the learned potentials that proposed its structures take no spin. In rev-vdW-DF2's tests of this slab with Cl, CO and an adatom, a finer k-mesh than the energies' moved an energy of adsorption by up to 0.005 eV (0.2%), and more held layers by 0.08 eV (3.8%), where the percentages are of those energies' mean size. The moments lie in the slab's held underside, and the calculated crystal has none. They vary by a few μB a cell with the method and the k-mesh, at little cost in energy. r²SCAN+rVV10 would make the clean slab a stronger magnet, and 10 meV an atom lower than without spin, but that state isn't used.", "method": "Plane-wave PAW DFT. rev-vdW-DF2 made the structures and vibrations, from starts that learned potentials proposed, and r²SCAN+rVV10, optB88-vdW and RPBE are single points on those structures. optB88-vdW is close kin to rev-vdW-DF2, so their agreement shows little, and RPBE has no dispersion, so it binds large fragments too weakly. A star marks what is adsorbed. Each fragment is alone in its cell on a clean face, where a film that grows is crowded and rough. Energies are electronic, with no zero-point energy unless they say so. The slab is Ti54Si36, with its lowest 48 atoms held, in a cell of 1.44 nm² by 25 Å, with a dipole correction. Its k-mesh is 2×2 shifted for structures and 3×3 shifted for energies, which are extrapolated from a Gaussian smearing of 0.2 eV. Each energy had a search for lower electronic states. rev-vdW-DF2's also tested for a magnet, and the other methods have spin only where it found one. Free molecules and solids were relaxed in rev-vdW-DF2 too, in cells and meshes of their own, and each method has one cutoff for them and the slab. Atoms count as bonded within 1.22 times the sum of their covalent radii plus 0.1 Å, and hollows of different stacking aren't told apart. Wavenumbers are with the slab held still, so by the reduced mass the stretch of a bond to one of its atoms is too low, by up to about half where that atom is much the lighter.", "search": "The learned potential PET-MAD relaxed 112 starts, which were made by bringing the free molecule down onto the face, and as that could put its centre on the slab, 72 more that were docked. It then tried 96 changes to the lowest. Another learned potential relaxed 144 more starts. DFT relaxed 5 of the proposed structures.", "known_errors": ["Against 9 binding energies of H, O and small molecules on Ru, Rh and Ir, derived from measurements, the mean absolute error was 0.33 eV (29% of the mean size) in rev-vdW-DF2, 0.49 (43%) in r²SCAN+rVV10, 0.33 (29%) in optB88-vdW and 0.29 (25%) in RPBE. In rev-vdW-DF2, all of them were too strong. RPBE's error is mostly that of NH₃ and two alkanes, which it binds too weakly or not at all. In rev-vdW-DF2, 7 differences between them of over 0.2 eV (0.61 on average) were 25% off, and 100% had the right sign. So rev-vdW-DF2 missed our pass mark (0.2 eV and 25%, with differences under 50% off and 85% right in sign). Trends between faces are barely tested. No measured case had a halogen, a precursor or a large ligand, or was on Mo or a compound.", "In all 26 whole reactions that were checked against tabulated enthalpies (of metal halides, carbonyls and RuO₄), all four methods put the way from the gaseous precursor to the film too far uphill, by a mean 1.6 to 1.9 eV a molecule (47% to 57% of the mean size). Their spread doesn't show this error, and how it's shared among the steps is unknown.", "A random 75 early fragments were searched again, about three times as hard and from another seed. In rev-vdW-DF2 that found a state over 0.1 eV lower (3% of a mean formation energy) in 6 of them, by at most 0.8 eV. The larger ones among them had had about 50 to 65 starts on PET-MAD, where later ones have 112."], "first_starts_that_became_something_else_on_PET-MAD": {"TiF3* + F*": 4}, "adsorption_energy_eV": {"reaction": "TiF4(g) → TiF4*", "rev-vdW-DF2": -2.43, "r²SCAN+rVV10": -2.77, "optB88-vdW": -2.53, "RPBE": -1.11, "range": "1.66 eV, 75% of their mean size (0.34 eV without RPBE)", "signs": "agree"}, "formation_energy_eV": {"reaction": "Ti(solid) + 4 HF(g) → TiF4* + 2 H2(g)", "rev-vdW-DF2": -8.13, "r²SCAN+rVV10": -8.71, "optB88-vdW": -8.52, "RPBE": -6.8, "range": "1.91 eV, 24% of their mean size (0.58 eV without RPBE)", "signs": "agree"}, "desorption": {"about": "Whole, by detailed balance with an ideal gas, assuming that every collision sticks with no barrier, on 15 sites a nm². It may react sooner. The adsorbate's atoms vibrate harmonically on a rigid slab, with imaginary modes and those under 50 cm⁻¹ raised to that, which understates the entropy of what is loosely bound.", "°C": [200, 300, 400], "rev-vdW-DF2_zero_point_change_on_adsorbing_eV": 0.01, "free_energy_of_adsorption_at_10_Pa_eV": {"rev-vdW-DF2": [-1.13, -0.87, -0.61], "r²SCAN+rVV10": [-1.47, -1.21, -0.96], "optB88-vdW": [-1.24, -0.98, -0.72], "RPBE": [0.19, 0.45, 0.7]}, "log10_rate_constant_per_s": {"rev-vdW-DF2": [-8.2, -3.8, -0.8], "r²SCAN+rVV10": [-11.8, -6.8, -3.4], "optB88-vdW": [-9.3, -4.8, -1.6], "RPBE": [5.9, 7.8, 9.1], "range": [17.7, 14.6, 12.5], "range_without_RPBE": [3.6, 3.0, 2.6]}}, "in_rev-vdW-DF2": {"bonded": "Ti to 1 Si and 2 Ti; F to 3 Ti; F to 1 Ti (×2)", "bonds_to_the_slab_Å": {"Ti1–Si(s)": [2.46], "Ti1–Ti(s)": [2.88, 2.88], "F2–Ti(s)": [2.07, 2.24, 2.24], "F4–Ti(s)": [2.1], "F5–Ti(s)": [2.1]}, "own_bonds_Å": {"Ti1–F2": 2.28, "Ti1–F3": 1.78, "Ti1–F4": 1.91, "Ti1–F5": 1.91}, "bader_charge_e": -1.05, "bader_charges_e": {"Ti1": 1.81, "F2": -0.81, "F3": -0.63, "F4": -0.71, "F5": -0.71}, "work_function_eV": {"clean": 4.54, "with_it": 4.66}, "d_band_centre_of_the_bonded_atoms_when_clean_eV": 0.95, "moment_of_the_cell_μB": {"clean": 2.07, "with_it": 2.46}, "largest_move_of_a_slab_atom_Å": 0.22, "wavenumbers_cm-1": "66 75 120 144 160 182 227 250 255 298 345 373 479 548 696", "poses_and_their_eV_above_it_on_the_structures_mesh": [["Ti to 1 Si and 2 Ti; F to 3 Ti; F to 1 Ti (×2)", 0.0], ["Ti to 3 Ti; F to 1 Ti (×3)", 0.08], ["Ti to 3 Si and 4 Ti; F to 1 Ti (×3)", 0.29], ["Ti to 1 Si and 3 Ti; F to 1 Ti (×3)", 0.38]], "structure_Å": "Ti1 0.00 0.00 2.10; F2 0.00 -2.00 1.01; F3 0.00 1.43 3.15; F4 -1.78 -0.70 2.08; F5 1.78 -0.70 2.08; Ti(s) -1.72 -0.98 0.00; Ti(s) 1.72 -0.98 0.00; Si(s) 0.00 0.99 -0.16; Ti(s) 0.00 -3.65 -0.25"}, "doubts": ["Some of these results are doubtful; see the notes after them."], "notes_on_the_results": {"doubts": ["It has no spin in r²SCAN+rVV10, which would make the slab a stronger magnet. Its energy includes rev-vdW-DF2's change with spin less the clean slab's, of -0.03 eV.", "It had the program's warning on its electronic state: unconfirmed state."]}, "run_times": ["a search for a fragment's poses with the learned potential PET-MAD (95 atoms): 991 s on 16 vCPUs (AMD EPYC).", "relaxations with a learned potential, and not DFT (95 atoms): 29 s on one shared H100.", "rev-vdW-DF2 relaxation of a slab, 6 runs (90 to 95 atoms): 360 to 1,635 s each on 16 vCPUs (AMD EPYC, Intel Xeon).", "rev-vdW-DF2 single point on a slab, with a search for lower electronic states, 6 runs (90 to 95 atoms): 38 to 9,352 s each on 16 vCPUs (AMD EPYC, Intel Xeon).", "r²SCAN+rVV10 single point on a slab, with a search for lower electronic states, 2 runs (90 to 95 atoms): 167 to 334 s each on 16 vCPUs (AMD EPYC, Intel Xeon).", "optB88-vdW single point on a slab, with a search for lower electronic states, 2 runs (90 to 95 atoms): 889 to 1,118 s each on 16 vCPUs (AMD EPYC).", "RPBE single point on a slab, with a search for lower electronic states, 2 runs (90 to 95 atoms): 823 to 1,175 s each on 16 vCPUs (AMD EPYC).", "rev-vdW-DF2 force constants of an adsorbate by finite differences in the DFT code (95 atoms): 1,374 s on 16 vCPUs (Intel Xeon)."]}